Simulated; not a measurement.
{"formula": "K2PdS2", "space_group": "Immm", "property": "elastic stiffness", "method": {"name": "r²SCAN, from the stresses under strains of about 1% with the atoms relaxed, at 0 K", "program": "dft", "known_error": "In our tests of r²SCAN on semiconductors and insulators without moments, the bulk modulus was typically 6% from the measured one (167 crystals), and the shear modulus 4%, mostly too high (57)."}, "notes": ["The constants are the independent ones, in Voigt's notation, with x along a and y in the plane of a and b.", "The first three moduli are a polycrystal's, as Hill's means of Reuss's and Voigt's bounds, and they give the sound speeds and the Debye temperature. The hydrostatic bulk modulus is a single crystal's, in the limit of zero pressure. The minimum conductivity is Cahill's estimate of what vibrations alone would carry in the same solid fully disordered, at high temperature, and isn't the crystal's.", "An elastically stable crystal can still have unstable vibrations.", "The remaining notes are on the crystal's structure and ground state.", "The gap in r²SCAN is typically 20 to 30% too narrow, by our tests."], "caution": "The crystal's structure or ground state is in some doubt; see the notes after the results.", "structure": {"cell": {"a": 3.614, "b": 7.143, "c": 9.363}, "sites": [["K", "4i", 0, 0, 0.3085], ["Pd", "2b", 0, 0.5, 0.5], ["S", "4g", 0, 0.2172, 0]], "relaxed_in": "r²SCAN", "starting_structure": "a calculated one from the Materials Project"}, "values": {"bulk_modulus_GPa": 38.0, "shear_modulus_GPa": 20.0, "young_modulus_GPa": 51.1, "poisson_ratio": 0.28, "elastically_stable": true, "elastic_constants_GPa": {"C11": 112, "C12": 27.9, "C13": 15.3, "C22": 64.3, "C23": 16.3, "C33": 61.1, "C44": 14.4, "C55": 10.4, "C66": 26.2}, "density_g_per_cm3": 3.42, "hydrostatic_bulk_modulus_GPa": 36.4, "bulk_modulus_bounds_GPa": [36.4, 39.6], "shear_modulus_bounds_GPa": [18.0, 22.1], "universal_anisotropy_index": 1.2, "bulk_over_shear_modulus": 1.9, "young_moduli_along_x_y_z_GPa": [98.7, 54.7, 56.3], "linear_compressibilities_along_x_y_z_per_TPa": [4.64, 10.4, 12.4], "longitudinal_sound_speed_km_per_s": 4.35, "transverse_sound_speed_km_per_s": 2.42, "mean_sound_speed_km_per_s": 2.7, "debye_temperature_K": 278, "minimum_lattice_thermal_conductivity_W_per_m_K": 0.61}, "ground_state": {"method": "r²SCAN", "program": "dft", "energy_above_hull_meV_per_atom": 0, "magnetic_order": "none"}, "notes_on_the_results": {"notes": ["The remaining notes are on the crystal's structure and ground state.", "Learned potentials relaxed some other structures of this formula and put them higher, and DFT didn't calculate them, so one may still be lower."]}, "run_times": {"this_property": ["r²SCAN relaxation in a fixed cell for the elastic constants, 7 runs (5 atoms, 144 k-points): from 4 s (1 step) to 14 s (3 steps) on 4 vCPUs, summing to 58 s."]}}